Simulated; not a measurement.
{"formula": "VCr2Ge", "space_group": "P4_2/mmc", "property": "Bader charges", "method": {"name": "r²SCAN, with Bader's analysis of the density", "program": "our DFT code", "known_error": "In our tests on over 100 crystals, our DFT code's and VASP's mean charges of an element differed by 0.01 e in the median, and by about 0.3 e at most, in perchlorates, where our DFT code's match a calculation with all the electrons."}, "notes": ["A Bader charge is not an oxidation state: in a salt it's usually smaller, and in an alloy it also counts how the atoms share the space.", "Our own script averages the atoms' charges, and gives any maximum of the density on a bond between two like atoms of a non-metal or metalloid to those atoms.", "Electrons between the atoms, as in an electride, count as an atom's unless the density has a maximum there.", "The remaining notes are on the crystal's structure and ground state.", "r²SCAN puts the magnetic metals Cr, Fe and Co too low in energy beside many of their compounds, so one that has been made can seem unstable, most of all where that element is among its competing phases.", "r²SCAN can give a metal moments that are too large, or that the real one lacks, and can choose the wrong order."], "caution": "The crystal's structure or ground state is in some doubt; see the notes after the results.", "structure": {"cell": {"a": 4.677, "c": 4.654}, "sites": [["V", "2e", 0, 0, 0.25], ["Cr", "4k", 0.251, 0.5, 0.5], ["Ge", "2c", 0, 0.5, 0]], "relaxed_in": "r²SCAN", "starting_structure": "a calculated one from the Open Quantum Materials Database"}, "values": {"mean_charges_e": {"V": 0.62, "Cr": 0.25, "Ge": -1.13}, "mean_basin_volumes_Å3": {"V": 10.8, "Cr": 11.7, "Ge": 16.8}}, "ground_state": {"method": "r²SCAN", "program": "our DFT code", "energy_above_hull_meV_per_atom": 44, "magnetic_order": "antiferromagnetic"}, "notes_on_the_results": {"notes": ["The remaining notes are on the crystal's structure and ground state.", "The crystal lies 44 meV per atom above another structure of this formula, one built by analogy with a form of Mn₂VGe, in space group Fm-3m.", "In its magnetic order, a distortion strains the crystal by up to 0.6%, which is averaged out in the structure that is given."]}, "run_times": {"this_property": ["Our DFT code, r²SCAN single point with Bader charges (8 atoms, 864 k-points, spin-polarised): 39 s on 16 vCPUs (AMD EPYC)."]}}